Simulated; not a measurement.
{"formula": "K2TcBr2Cl4", "space_group": "C2/m", "property": "band gap", "method": {"name": "HSE06, without phonons or spin–orbit coupling", "program": "dft", "known_error": "In our one test on a magnet of a 4d or 5d metal HSE06's gap was about 2 eV wider than the measured one, and in 44 magnetic insulators of 3d metals it missed by 0.7 eV on average."}, "notes": ["Whether the gap is direct is judged in the zone of the magnetic cell, which is twice as large as the crystal's primitive cell and folds its bands.", "Excitations within a partly filled d shell can absorb light far below this gap.", "The remaining notes are on the crystal's structure and ground state.", "r²SCAN+rVV10 can choose the wrong magnetic order, or give one to a crystal that really has none."], "structure": {"cell": {"a": 12.215, "b": 6.951, "c": 7.034, "beta": 124.98}, "sites": [["K", "4i", 0.2491, 0, 0.7685], ["Tc", "2a", 0, 0, 0], ["Br", "4i", 0.2493, 0, 0.2958], ["Cl", "8j", 0.0228, 0.2394, 0.7871]], "relaxed_in": "r²SCAN+rVV10", "starting_structure": "a calculated one from the Alexandria database"}, "values": {"band_gap_eV": 3.14, "gap_type": "direct", "least_direct_gap_eV": 3.14}, "ground_state": {"method": "r²SCAN+rVV10", "program": "dft", "energy_above_hull_meV_per_atom": 4, "band_gap_eV": 1.98, "magnetic_order": "antiferromagnetic"}, "run_times": {"this_property": ["HSE06 single point with band energies (18 atoms, 18 k-points, bands at 7 k-points, spin-polarised): 54 s on 16 vCPUs (Intel Xeon)."]}}